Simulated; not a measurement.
{"formula": "CaCrFeP2", "space_group": "I-4m2", "property": "altermagnetism and spin splitting", "method": {"name": "r²SCAN", "program": "dft", "known_error": "Its classing of a given order agreed with a second analysis for all 137 antiferromagnets in our tests, so it is as sure as the calculated order and structure."}, "notes": ["In the calculated order, spins are opposed in all of the Cr–Fe pairs at 2.78 Å and in none of the Cr–Cr pairs at 3.93 Å. The real crystal's pattern can be another.", "The remaining notes are on the crystal's structure and ground state.", "r²SCAN puts the magnetic metals Cr, Fe and Co too low in energy beside many of their compounds, so one that has been made can seem unstable, most of all where that element is among its competing phases.", "r²SCAN can give a metal moments that are too large, or that the real one lacks, and can choose the wrong order."], "values": {"is_altermagnet": false, "largest_spin_moment_within_a_sphere_μB": 2.6}, "structure": {"cell": {"a": 3.928, "c": 10.682}, "sites": [["Ca", "2a", 0, 0, 0], ["Cr", "2c", 0, 0.5, 0.25], ["Fe", "2d", 0, 0.5, 0.75], ["P", "4e", 0, 0, 0.3647]], "relaxed_in": "r²SCAN", "starting_structure": "a calculated one from the Alexandria database"}, "ground_state": {"method": "r²SCAN", "program": "dft", "energy_above_hull_meV_per_atom": 74, "magnetic_order": "antiferromagnetic"}, "notes_on_the_results": {"notes": ["It isn't an altermagnet, since a translation takes one spin's atoms to the other's, which makes the two spins' bands the same at every k-point. None of the orders that were searched is one."]}}